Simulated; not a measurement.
{"series": "surface segregation, as the face changes (dopant: Sb; its sublattice: anion sites; crystal: InP; cover: none)", "what_changes": "the face", "about": "These values are gathered from the members' own records, and the series may have further members that aren't given here. A pair of members is compared in the methods that have both. The methods disagree on it if two put it in opposite orders, each by more than any stated margin, and it's otherwise too close to tell if one is within that margin. Signs are counted likewise. A percentage is null where the mean size is within the margin. Agreement between methods doesn't show that they're right.", "quantities": [{"quantity": "the segregation energy from a deep layer to the lowest site in the outermost layer of the atoms that it replaces, with any cover left in place, in eV", "methods_and_checks": ["Plane-wave PAW DFT on slabs in the DFT code, with no zero-point terms. The structures were relaxed with r²SCAN+rVV10, and any other method is a single point on those. This sort of step missed our check against measurements. Against 6 measured segregation enthalpies on Si(001) and Ge(001), r²SCAN+rVV10 was off by 0.29 eV on average (53% of their mean size), and too low in 4. On the same structures the error was 0.30 eV (53%) in HSE06-D3(BJ), 0.26 eV (47%) in rev-vdW-DF2, 0.28 eV (51%) in RPBE. Of 9 differences over 0.3 eV between those cases, r²SCAN+rVV10 had the right sign in 8, and was off by 0.39 eV (72%) on average. The references are all one laboratory's, from growth that may not have reached equilibrium, and no compound was checked. RPBE has no dispersion term, so can put a state that dispersion binds, as it does a large adsorbed molecule, far too high. The methods' agreement is therefore also counted without it. "], "members": [{"member": "(001)-2×4 with mixed dimers", "r²SCAN+rVV10": -0.82, "HSE06-D3(BJ)": -0.73, "rev-vdW-DF2": -0.8, "RPBE": -0.86, "ωB97M-V": -0.76}, {"member": "(110)", "r²SCAN+rVV10": -0.68, "HSE06-D3(BJ)": -0.6, "rev-vdW-DF2": -0.7, "RPBE": -0.73, "ωB97M-V": -0.62}, {"member": "(111)A-2×2", "r²SCAN+rVV10": -0.62, "HSE06-D3(BJ)": -0.57, "rev-vdW-DF2": -0.66, "RPBE": -0.67, "ωB97M-V": -0.49}], "agreement": {"margin": 0.03, "all methods but RPBE": {"on_each_member's_sign": {"agree": 3, "disagree": 0}, "on_each_pair's_order": {"agree": 2, "disagree": 0, "too_close_to_tell": 1}}, "all methods": {"on_each_member's_sign": {"agree": 3, "disagree": 0}, "on_each_pair's_order": {"agree": 2, "disagree": 0, "too_close_to_tell": 1}}, "HSE06-D3(BJ) against r²SCAN+rVV10": {"on_each_member's_sign": {"agree": 3, "disagree": 0}, "on_each_pair's_order": {"agree": 2, "disagree": 0, "too_close_to_tell": 1}, "mean_difference": 0.0733, "mean_absolute_difference_as_percent_of_the_mean_size": 10.4, "mean_absolute_difference_in_changes_between_members_as_percent_of_their_mean_size": 20.0}, "rev-vdW-DF2 against r²SCAN+rVV10": {"on_each_member's_sign": {"agree": 3, "disagree": 0}, "on_each_pair's_order": {"agree": 3, "disagree": 0}, "mean_difference": -0.0133, "mean_absolute_difference_as_percent_of_the_mean_size": 3.8, "mean_absolute_difference_in_changes_between_members_as_percent_of_their_mean_size": 30.0}, "ωB97M-V against r²SCAN+rVV10": {"on_each_member's_sign": {"agree": 3, "disagree": 0}, "on_each_pair's_order": {"agree": 3, "disagree": 0}, "mean_difference": 0.0833, "mean_absolute_difference_as_percent_of_the_mean_size": 11.8, "mean_absolute_difference_in_changes_between_members_as_percent_of_their_mean_size": 35.0}, "RPBE against r²SCAN+rVV10": {"on_each_member's_sign": {"agree": 3, "disagree": 0}, "on_each_pair's_order": {"agree": 3, "disagree": 0}, "mean_difference": -0.0467, "mean_absolute_difference_as_percent_of_the_mean_size": 6.6, "mean_absolute_difference_in_changes_between_members_as_percent_of_their_mean_size": 5.0}}}, {"quantity": "the segregation energy from a deep layer to the lowest site in the second outermost layer of the atoms that it replaces, with any cover left in place, in eV", "methods_and_checks": ["Plane-wave PAW DFT on slabs in the DFT code, with no zero-point terms. The structures were relaxed with r²SCAN+rVV10, and any other method is a single point on those. This sort of step missed our check against measurements. Against 6 measured segregation enthalpies on Si(001) and Ge(001), r²SCAN+rVV10 was off by 0.29 eV on average (53% of their mean size), and too low in 4. On the same structures the error was 0.30 eV (53%) in HSE06-D3(BJ), 0.26 eV (47%) in rev-vdW-DF2, 0.28 eV (51%) in RPBE. Of 9 differences over 0.3 eV between those cases, r²SCAN+rVV10 had the right sign in 8, and was off by 0.39 eV (72%) on average. The references are all one laboratory's, from growth that may not have reached equilibrium, and no compound was checked. RPBE has no dispersion term, so can put a state that dispersion binds, as it does a large adsorbed molecule, far too high. The methods' agreement is therefore also counted without it. "], "members": [{"member": "(001)-2×4 with mixed dimers", "r²SCAN+rVV10": -0.38, "HSE06-D3(BJ)": -0.35, "rev-vdW-DF2": -0.35, "RPBE": -0.33, "ωB97M-V": -0.37}, {"member": "(110)", "r²SCAN+rVV10": -0.09, "HSE06-D3(BJ)": -0.06, "rev-vdW-DF2": -0.11, "RPBE": -0.1, "ωB97M-V": -0.07}, {"member": "(111)A-2×2", "r²SCAN+rVV10": -0.13, "HSE06-D3(BJ)": -0.13, "rev-vdW-DF2": -0.12, "RPBE": -0.13, "ωB97M-V": -0.13}], "agreement": {"margin": 0.03, "all methods but RPBE": {"on_each_member's_sign": {"agree": 3, "disagree": 0}, "on_each_pair's_order": {"agree": 2, "disagree": 0, "too_close_to_tell": 1}}, "all methods": {"on_each_member's_sign": {"agree": 3, "disagree": 0}, "on_each_pair's_order": {"agree": 2, "disagree": 0, "too_close_to_tell": 1}}, "HSE06-D3(BJ) against r²SCAN+rVV10": {"on_each_member's_sign": {"agree": 3, "disagree": 0}, "on_each_pair's_order": {"agree": 3, "disagree": 0}, "mean_difference": 0.02, "mean_absolute_difference_as_percent_of_the_mean_size": 10.0, "mean_absolute_difference_in_changes_between_members_as_percent_of_their_mean_size": 10.3}, "rev-vdW-DF2 against r²SCAN+rVV10": {"on_each_member's_sign": {"agree": 3, "disagree": 0}, "on_each_pair's_order": {"agree": 2, "disagree": 0, "too_close_to_tell": 1}, "mean_difference": 0.00667, "mean_absolute_difference_as_percent_of_the_mean_size": 10.0, "mean_absolute_difference_in_changes_between_members_as_percent_of_their_mean_size": 17.2}, "ωB97M-V against r²SCAN+rVV10": {"on_each_member's_sign": {"agree": 3, "disagree": 0}, "on_each_pair's_order": {"agree": 3, "disagree": 0}, "mean_difference": 0.01, "mean_absolute_difference_as_percent_of_the_mean_size": 5.0, "mean_absolute_difference_in_changes_between_members_as_percent_of_their_mean_size": 6.9}, "RPBE against r²SCAN+rVV10": {"on_each_member's_sign": {"agree": 3, "disagree": 0}, "on_each_pair's_order": {"agree": 2, "disagree": 0, "too_close_to_tell": 1}, "mean_difference": 0.0133, "mean_absolute_difference_as_percent_of_the_mean_size": 10.0, "mean_absolute_difference_in_changes_between_members_as_percent_of_their_mean_size": 20.7}}}]}